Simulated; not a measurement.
{"formula": "KFe4(PO4)3", "space_group": "P2_1/c", "property": "Bader charges", "method": {"name": "r²SCAN+U (U = 2.5 eV on Fe), with Bader's analysis of the density", "program": "our DFT code", "known_error": "In our tests on over 100 crystals, our DFT code's and VASP's mean charges of an element differed by 0.01 e in the median, and by about 0.3 e at most, in perchlorates, where our DFT code's match a calculation with all the electrons."}, "notes": ["A Bader charge is not an oxidation state: in a salt it's usually smaller, and in an alloy it also counts how the atoms share the space.", "Our own script averages the atoms' charges, and gives any maximum of the density on a bond between two like atoms of a non-metal or metalloid to those atoms.", "The remaining notes are on the crystal's structure and ground state.", "In our tests on oxides, the gap in r²SCAN with a U missed measured ones by 0.5 eV on average, and was about as often too wide as too narrow.", "r²SCAN+U can choose the wrong magnetic order, or give one to a crystal that really has none.", "With a U, an order of the d orbitals can distort a crystal far more than it really does."], "caution": "The crystal's structure or ground state is in some doubt; see the notes after the results.", "values": {"mean_charges_e": {"K": 0.89, "Fe": 1.53, "P": 3.87, "O": -1.55}, "mean_basin_volumes_Å3": {"K": 20.0, "Fe": 10.4, "P": 2.8, "O": 15.0}}, "structure": {"cell": {"a": 6.25, "b": 9.828, "c": 17.742, "beta": 110.33}, "sites": [["K", "4e", 0.049, 0.2052, 0.0348], ["Fe", "4e", 0.0495, 0.2461, 0.2963], ["Fe", "4e", 0.3469, 0.5183, 0.36], ["Fe", "4e", 0.4108, 0.5381, 0.9059], ["Fe", "4e", 0.4459, 0.7485, 0.199], ["P", "4e", 0.1578, 0.0455, 0.6662], ["P", "4e", 0.2245, 0.0381, 0.215], ["P", "4e", 0.4695, 0.214, 0.9634], ["O", "4e", 0.0152, 0.5943, 0.3275], ["O", "4e", 0.0844, 0.5904, 0.8805], ["O", "4e", 0.1696, 0.6108, 0.182], ["O", "4e", 0.2258, 0.6176, 0.7226], ["O", "4e", 0.2307, 0.1593, 0.9089], ["O", "4e", 0.2419, 0.1191, 0.7511], ["O", "4e", 0.3067, 0.1008, 0.302], ["O", "4e", 0.3159, 0.0861, 0.6217], ["O", "4e", 0.371, 0.685, 0.5852], ["O", "4e", 0.3946, 0.0905, 0.1768], ["O", "4e", 0.4486, 0.6431, 0.4564], ["O", "4e", 0.4553, 0.1322, 0.4783]], "relaxed_in": "r²SCAN+U (U = 2.5 eV on Fe)", "starting_structure": "a calculated one from the Materials Project"}, "ground_state": {"method": "r²SCAN+U", "program": "our DFT code", "energy_above_hull_meV_per_atom": 3, "magnetic_order": "ferrimagnetic", "kind_of_order_is_decided_in_this_method": false}, "notes_on_the_results": {"notes": ["The remaining notes are on the crystal's structure and ground state.", "The crystal's relaxation began in space group Pnnm with 80 atoms in the primitive cell, and didn't keep that symmetry.", "The magnetic order is undecided, since the lowest states are too close to rank with confidence."]}, "run_times": {"this_property": ["Our DFT code, r²SCAN+U single point with Bader charges (80 atoms, 40 k-points, spin-polarised): 10 min on 16 vCPUs (AMD EPYC)."]}}